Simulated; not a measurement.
{"formula": "Rb3CaCe3Se8", "space_group": "R-3m", "property": "Bader charges", "method": {"name": "r²SCAN+rVV10, with Bader's analysis of the density", "program": "our DFT code", "known_error": "In our tests on over 100 crystals, our DFT code's and VASP's mean charges of an element differed by 0.01 e in the median, and by about 0.3 e at most, in perchlorates, where our DFT code's match a calculation with all the electrons."}, "notes": ["A Bader charge is not an oxidation state: in a salt it's usually smaller, and in an alloy it also counts how the atoms share the space.", "Our own script averages the atoms' charges, and gives any maximum of the density on a bond between two like atoms of a non-metal or metalloid to those atoms.", "Electrons between the atoms, as in an electride, count as an atom's unless the density has a maximum there.", "The remaining notes are on the crystal's structure and ground state.", "r²SCAN leaves the 4f electron of trivalent Ce at the Fermi level, which can make an insulator a metal. A partly filled 4f shell has several states in r²SCAN, and a calculation can end in one that is up to 0.1 eV per atom above the lowest.", "r²SCAN+rVV10 can give a metal moments that are too large, or that the real one lacks, and can choose the wrong order."], "caution": "The crystal's structure or ground state is in some doubt; see the notes after the results.", "structure": {"cell": {"a": 8.531, "c": 23.749}, "sites": [["Rb", "9d", 0.5, 0, 0.5], ["Ca", "3a", 0, 0, 0], ["Ce", "9e", 0.5, 0, 0], ["Se", "6c", 0, 0, 0.2665], ["Se", "18h", 0.1617, 0.8383, 0.6016]], "relaxed_in": "r²SCAN+rVV10", "starting_structure": "a calculated one from the Alexandria database"}, "values": {"mean_charges_e": {"Rb": 0.8, "Ca": 1.49, "Ce": 1.87, "Se": -1.19}, "mean_basin_volumes_Å3": {"Rb": 29.6, "Ca": 14.1, "Ce": 20.1, "Se": 40.3}}, "ground_state": {"method": "r²SCAN+rVV10", "program": "our DFT code", "energy_above_hull_meV_per_atom": 55, "magnetic_order": "ferromagnetic", "kind_of_order_is_decided_in_this_method": false}, "notes_on_the_results": {"notes": ["The basins leave out 3% of the cell, where the density is under 0.001 electrons per bohr³.", "The remaining notes are on the crystal's structure and ground state.", "The magnetic order is undecided, since the lowest states are too close to rank with confidence.", "The ground state's Fermi level lies less than 0.1 eV above a gap of about 0.7 eV, with 1 electron between them for every 15 atoms, and less than 0.1 eV below a gap of about 0.4 eV, with 2 holes between them for every 15 atoms."]}, "run_times": {"this_property": ["Our DFT code, r²SCAN+rVV10 single point with Bader charges (15 atoms, 6×6×6 k-mesh, spin-polarised): 8.1 min on 16 vCPUs (Intel Xeon)."]}}